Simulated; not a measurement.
{"film": "amorphous In–Ga oxide (In:Ga = 2:1)", "defect": "one F in place of an O", "series": "F atoms in place of O in amorphous In–Ga oxide (In:Ga = 2:1), from site to site", "method": "Plane-wave PAW DFT in our DFT code, at the one k-point (¼, ¼, ¼) and at the film's own fixed lattice. r²SCAN found the structures, with the middle of a smooth cutoff at 330 eV in the searches and then at 540 eV. HSE06, DD-PBE0 and HISS are single points at those structures, at 510 eV. DD-PBE0 has 1/ε∞ = 0.259 of exact exchange, by the film's calculated ε∞, and HISS is a double range-separated hybrid. An even number of electrons was relaxed without spin, and then tested for a lower magnetic state in r²SCAN, but not in the hybrids. \"HSE06, relaxed\" is no single point, but has each structure converged again in HSE06. At each charge DFT relaxed starting structures about the site. Where a first round of those gave a form of the wanted sort, with an even number of electrons, a learned potential proposed more. The lowest form of that sort was taken, which needn't be the lowest in the cell. Where hops were searched, it then settled, step by step, into any lower minimum that it reaches with its charge kept, either over less than 0.2 eV or, if that minimum is no hop away, by a way no higher than its lowest hop. The film wasn't annealed about it. At +1 it's the ion F⁻ at the chosen O's site, or within 2.5 Å of it. At −1, r²SCAN searched for a form that traps two further electrons on metals, of which one lies within 4.2 Å of that site or of the ion. Where there is none, or the level (+1/−1) lies over the conduction edge, it's a shallow donor as far as this search shows, and any such trap is at most metastable. Its starts had the ion at or beside its site, so that form and level are for an ion that has had no time to diffuse away. Parting into a neutral vacancy and a distant ion is often lower, and is estimated apart, where both were calculated. That adds the vacancy's formation energy to that of the added ion that is its cell's lowest in r²SCAN, with no interaction or barrier. Charge 0 wasn't searched, since all three traps of one electron that we tested gave it to the band in a larger cell. A formation energy has the Fermi level at the same method's conduction edge, counts F from ½F₂ and O from ½O₂ at rest, and has Kumagai and Oba's correction for a charge's images. A level (q/q′) is the Fermi level at which those charges' lowest forms tie. Unless they say otherwise, levels are counted from the same method's conduction edge in the perfect cell, with its atoms at rest, so a positive one is in the band. The valence edge is that cell's highest filled level, and a level under it means that the holes would rather be in the band. Two charges' forms may lie at different places, and what is calculated from both then includes the energy of that move. The edges are from a 2×2×2 mesh through Γ. Electrons that spread over more than a quarter of the atoms are the band's, and give no value. Atoms' charges and spins, lengths and harmonic wavenumbers are r²SCAN's, the last with all but the defect's own atoms held. A free energy adds the ideal gases, those atoms' modes and an O₂'s spin states, less the chosen O's three modes for each O of the film that those atoms include or replace, and no other change in the film's vibrations or edges. To see whether the glass itself had relaxed, each of r²SCAN's forms was undone and relaxed, which can miss a gain. A form one hop away wasn't, and may include one. It's the end of a hop that was recorded, and others may end lower. In, Ga and Zn count as bonded to O, F or N within 2.65, 2.35 and 2.5 Å, and to Cl within 0.35 more. Two anions are bonded within 2.1 Å, or 2.3 with Cl. A metal's count of O leaves out an added O₂. Its bond to O is broken or made if it passes that length by 0.15 Å on both sides. Coordinates are in Å from the middle of the defect's anions, or from the O that has most of a lone hole, as are a form's distances to the chosen site and to other forms. The film's change leaves out any atom that is added or taken out, with its bonds.", "film's_making": "The film is modelled by 8 cubic, periodic and stoichiometric cells of 180 atoms, with no surface and no hydrogen of their own. A learned potential cooled each from a melt, at 10 K/ps from 1,900 to 700 K, at no pressure. r²SCAN relaxed the cells to zero pressure, though a cube keeps a shear stress of about 1 GPa, and aged them: it put a vacancy (neutral, and +2) or a proton at each O, or a hydride beside each metal atom, relaxed, undid that and relaxed again, and kept any form that was over 0.04 eV lower with no O–O or metal–metal bond. A wider search can still find lower ones. A sputtered or ALD film isn't made so, and its structure may differ.", "known_errors": "At 30 sites of ten such defects in three compositions, r²SCAN's search was repeated with up to twice the starts and other random shakes. Of their 55 forms, 51 kept their energy within 0.05 eV. The other four differed by 0.3 to 0.5 eV (20 to 35% of r²SCAN's mean gap), two each way, so a search can miss a lower form. The two that fell were among the five traps beside F or Cl, so the level (+1/−1) may well be too high, there by 0.15 eV. In cells four times as large, relaxed again in r²SCAN at the lower cutoff and with no new search, 55 formation energies moved by 0.13 eV, and 39 levels by 0.12 (root mean squares; both about 9% of that gap). Those of charged added O, of two holes and of two trapped electrons moved by up to 0.5. At the same structures, 16 r²SCAN levels differed in VASP by 0.04 eV, and 47 formation energies by 0.08 (root mean squares; 3 and 6% of that gap). From each method's conduction edge, 27 two-electron levels of added O, and of N, F or Cl in an O's place, lay on average 0.60 eV higher in r²SCAN than in the RPA with G₀W₀'s edge, and 0.42 higher in HSE06 (20 and 14% of G₀W₀'s gap). DD-PBE0's and HISS's differed from the RPA's by 2 and 4% of it (root mean squares).", "lab_check": "No energy or level of this defect in an amorphous film was compared with a measurement, so those and their trends with composition are unchecked. In crystals, the enthalpies of making ZnF₂ and GaF₃ from their metals' oxides and F₂, with O₂ given off, were compared with measured ones, at 298 K and with r²SCAN's harmonic modes. HSE06's were 2.5% off (0.05 eV for each F; a root mean square), within our bar of 0.2 eV, r²SCAN's and DD-PBE0's 3%, and HISS's 6%. In crystalline In₂O₃ and ZnO, r²SCAN's search found no form that traps further electrons. That agrees with measured films of In₂O₃ and (Mg,Zn)O, in which F is a shallow donor, though most of their F gives no carrier. HSE06's gap of amorphous InGaZnO₄ is 21% under measured ones, and DD-PBE0's and HISS's are 8 to 9% over.", "cell": {"atoms": "In48 Ga24 O108", "side_Å": 13.19, "film's_density_g/cm³": 6.44}, "site": "cell 3, site 124 (In2Ga), an O that was chosen at random, apart from its cell's others", "that_O_in_the_perfect_film": {"its_metals_(and_how_many_O_each_has)": "Ga at 1.90 Å (6 O), In at 2.03 Å (5 O), In at 2.18 Å (6 O)", "Bader_charge_e": -1.28, "electron's_potential_energy_over_the_mean_at_O_eV": 0.45, "atoms_within_3.5_Å_of_it_xyz": "O 0.00 0.00 0.00; Ga 0.28 -0.72 1.73; In -1.14 1.67 -0.16; In 2.06 0.69 -0.19; O 0.85 2.48 -0.71; O 0.68 -2.52 0.87; O 2.22 -0.15 1.67; O -0.12 0.88 2.81; O -1.53 -1.53 2.00; O -1.05 -2.35 -1.63; O -2.33 0.99 -1.81; O 2.81 -1.16 -1.12; In -1.58 -0.72 -2.88; In -1.37 -3.07 0.38; O -2.85 1.31 1.34"}, "cell's_gap_eV": {"r²SCAN": 1.37, "HSE06": 2.39, "DD-PBE0": 3.17, "HISS": 3.37, "HSE06, relaxed": 2.44}, "calculated_static_permittivity_in_the_correction": 14.8, "charges": [{"charge": "+1", "starting_structures": "25", "it_is": "a fluoride ion", "its_anions": [{"atom": "F", "its_metals_(and_how_many_O_each_has)": "Ga at 2.00 Å (5 O), In at 2.13 Å (4 O), In at 2.46 Å (5 O)", "Bader_charge_e": -0.79}], "from_the_chosen_site_Å": 0.14, "film's_change": {"furthest_move": "O by 0.20 Å"}, "atoms_within_3.5_Å_xyz": "F 0.00 0.00 0.00; Ga 0.45 -0.73 1.81; In -1.08 1.81 -0.28; In 2.34 0.75 -0.23; O 0.96 2.36 -0.67; O 0.81 -2.43 0.86; O 2.31 -0.12 1.59; O -1.37 -1.48 2.00; O -0.86 -2.22 -1.62; O 0.03 0.90 2.76; O -2.21 1.02 -1.85; O -2.64 1.36 1.23; In -1.24 -3.01 0.35; O 2.87 -1.09 -1.17; In -1.48 -0.68 -2.94", "its_own_atoms'_wavenumbers_cm⁻¹": [417, 274, 222], "formation_energy_eV": {"r²SCAN": -1.56, "HSE06": -1.4, "DD-PBE0": -1.08, "HISS": -1.08, "HSE06, relaxed": -1.36}, "of_which_the_images'_correction_in_r²SCAN_eV": 0.11, "to_add_for_a_free_energy_eV": {"against": "1 bar of F₂ and 0.2 bar of O₂", "100 °C": -0.06, "250 °C": -0.09, "400 °C": -0.12}}, {"charge": "−1", "starting_structures": "44, of which 33 shared their charge with a band, or had no bond to hold it", "it_is": "a fluoride ion, with two electrons trapped near it", "its_anions": [{"atom": "F", "its_metals_(and_how_many_O_each_has)": "Ga at 1.96 Å (5 O), In at 2.18 Å (5 O), In at 2.47 Å (5 O)", "Bader_charge_e": -0.81}], "trapped_electrons": {"of_the_highest_filled_level": "In with 4 O has 26% (and gains 0.78 e), In with 5 O has 8% (and gains 0.23 e)", "closest_of_those_metals": "In–In at 3.19 Å, against 3.70 in the perfect film"}, "from_the_chosen_site_Å": 0.23, "film's_change": {"furthest_move": "O by 1.71 Å", "move_over_0.5_Å": "6 O, 2 Ga and 1 In", "bonds_broken": "2 In–O and 1 Ga–O", "bonds_made": "5 In–O and 3 Ga–O"}, "atoms_within_3.5_Å_xyz": "F 0.00 0.00 0.00; Ga 0.39 -0.73 1.78; In -0.95 1.91 -0.47; In 2.33 0.80 -0.12; O 1.05 2.44 -0.14; O 0.80 -2.42 0.89; O -1.42 -1.43 2.00; O 0.10 0.94 2.70; O 2.36 -0.16 1.67; O -0.84 -2.29 -1.60; O -2.26 1.01 -1.83; O -2.56 1.41 1.22; In -1.49 -0.74 -2.85; In -1.24 -3.04 0.40; O 2.97 -1.08 -1.05", "its_own_atoms'_wavenumbers_cm⁻¹": [399, 285, 197], "trapped_electrons'_Kohn–Sham_level_from_the_conduction_edge_eV": {"r²SCAN": -0.06, "HSE06": -0.48, "DD-PBE0": -1.17, "HISS": -0.87}, "formation_energy_eV": {"r²SCAN": 0.54, "HSE06": 0.41, "DD-PBE0": 0.09, "HISS": 0.23}, "of_which_the_images'_correction_in_r²SCAN_eV": 0.04, "to_add_for_a_free_energy_eV": {"against": "1 bar of F₂ and 0.2 bar of O₂"}}], "between_the_charges'_forms_in_r²SCAN_Å": {"+1 and −1": 0.1}, "levels_from_the_conduction_edge_eV": {"(+1/−1)": {"r²SCAN": 1.05, "HSE06": 0.91, "DD-PBE0": 0.58, "HISS": 0.65}}, "stablest_of_these_charges_at_the_conduction_edge,_before_any_hop": {"r²SCAN": "+1", "HSE06": "+1", "DD-PBE0": "+1", "HISS": "+1"}, "those_methods_agree_on_it": true, "formation_energy_of_this_site's_bare_vacancy,_before_any_settling_elsewhere,_by_charge_eV": {"+2": {"r²SCAN": 2.64, "HSE06": 2.73, "DD-PBE0": 3.43, "HISS": 3.82, "HSE06, relaxed": 2.78}, "0": {"r²SCAN": 3.31, "HSE06": 3.11, "DD-PBE0": 3.16, "HISS": 3.6, "HSE06, relaxed": 3.11}}, "energy_of_filling_it_from_½F₂,_with_electrons_at_the_conduction_edge_eV": {"from charge 0 to +1": {"r²SCAN": -4.87, "HSE06": -4.52, "DD-PBE0": -4.24, "HISS": -4.68, "HSE06, relaxed": -4.47}, "from charge +2 to +1": {"r²SCAN": -4.2, "HSE06": -4.14, "DD-PBE0": -4.51, "HISS": -4.9, "HSE06, relaxed": -4.14}}, "if_it_parts_into_that_vacancy_and_a_distant_ion": {"added_ions_compared_in_this_cell": 2, "formation_energy_of_the_lowest_at_−1_eV": {"r²SCAN": -2.69, "HSE06": -2.58, "DD-PBE0": -2.95, "HISS": -3.25, "HSE06, relaxed": -2.63}, "its_sum_with_the_neutral_vacancy's_eV": {"r²SCAN": 0.62, "HSE06": 0.53, "DD-PBE0": 0.21, "HISS": 0.35, "HSE06, relaxed": 0.48}, "that_sum_over_the_searched_form_at_−1_eV": {"r²SCAN": 0.09, "HSE06": 0.12, "DD-PBE0": 0.12, "HISS": 0.12}, "level_(+1/−1)_with_that_sum,_from_the_conduction_edge_eV": {"r²SCAN": 1.09, "HSE06": 0.97, "DD-PBE0": 0.64, "HISS": 0.71, "HSE06, relaxed": 0.92}, "note": "The bare vacancy is shallow in r²SCAN, so the band may take its electrons."}, "notes": ["At charge −1, in r²SCAN, the highest filled level lies over the conduction edge or within 0.3 eV of it, so in a larger cell the band may take its electrons.", "At charge −1, relaxing in HSE06 led to another structure, with a move of 0.6 Å, so that has no value.", "At charge −1, the film doesn't go back once the defect is undone, but in r²SCAN stays 0.14 eV over where it began.", "In r²SCAN, HSE06, DD-PBE0 and HISS it's a shallow donor here, unless the ion can leave its site behind, and this form at −1 is at most metastable."], "note_on_the_runs": "A run of rough relaxations has up to four, with the time of all and the steps of the longest.", "run_times": ["rough r²SCAN relaxations of a search, in our DFT code, 29 runs (180 atoms): 124 to 2,925 s each on 4 vCPUs (AMD EPYC, Intel Xeon).", "relaxations with a learned potential, and not DFT (180 atoms): 9 s on one shared H100.", "r²SCAN relaxation and single point, in our DFT code, 4 runs (180 atoms): 201 to 357 s each on 8 vCPUs (AMD EPYC).", "single points in HSE06, DD-PBE0, HISS, with the search for lower states, in our DFT code, 2 runs (180 atoms): 41 to 61 s each on one H100.", "HSE06 relaxation and single point, in our DFT code, 2 runs (180 atoms): 33 to 36 s each on one H100.", "r²SCAN force constants by finite differences, in our DFT code, 3 runs (180 atoms): 310 to 549 s each on 8 vCPUs (AMD EPYC, Intel Xeon).", "the molecule F₂ in each method, with its modes, in our DFT code (2 atoms): 170 s on 8 vCPUs (AMD EPYC).", "the molecule O₂ in each method, in our DFT code (2 atoms): 82 s on one H200.", "rough r²SCAN relaxations of a search, in our DFT code (180 atoms): 47 s on 8 vCPUs (AMD EPYC).", "single points in HSE06, DD-PBE0, HISS, with the search for lower states, in our DFT code (180 atoms): 2,782 s on 16 vCPUs (Intel Xeon).", "HSE06 relaxation and single point, in our DFT code (180 atoms): 962 s on 16 vCPUs (Intel Xeon).", "single points in r²SCAN, HSE06, DD-PBE0, HISS, with the search for lower states, in our DFT code (180 atoms): 8,134 s on 32 vCPUs (Intel Xeon).", "single points in HSE06, with the search for lower states, in our DFT code (180 atoms): 44 s on one H100."]}